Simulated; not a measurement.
{"formula": "MoCr22C6", "space_group": "Fm-3m", "property": "magnetic moments under pressure", "method": {"name": "r²SCAN, from cells of slightly less and more volume with the shape and atoms relaxed, at 0 K", "program": "dft", "known_error": "In our tests of r²SCAN on three strongly magnetic metals, the net moment's fall with pressure was within 12% of the measured one in two of them, but three times too small in YFe₂, and in 29 crystals whose d ln m/d ln V was 1 or more, another meta-GGA found no magnetic order in half, and typically differed by a factor of two in the rest."}, "notes": ["r²SCAN can give V, Cr or Mn moments that are too large, or that the real metal lacks, and may then make it far too soft. In one test, on ten metals in which a third or more of the atoms were of those elements and had at least 1 μB, three bulk moduli were 24 to 43% below the measured ones, and the rest within 18%.", "The remaining notes are on the crystal's structure and ground state.", "r²SCAN puts the magnetic metals Cr, Fe and Co too low in energy beside many of their compounds, so one that has been made can seem unstable, most of all where that element is among its competing phases.", "r²SCAN can give a metal moments that are too large, or that the real one lacks, and can choose the wrong order."], "caution": "Some of these results are doubtful; see the notes after them.", "values": {"log_moment_slope_with_log_volume": 7.59, "hydrostatic_bulk_modulus_GPa": 88.1}, "structure": {"cell": {"a": 10.717}, "sites": [["Mo", "4a", 0, 0, 0], ["Cr", "8c", 0.25, 0.25, 0.25], ["Cr", "32f", 0.3826, 0.3826, 0.3826], ["Cr", "48h", 0, 0.1716, 0.1716], ["C", "24e", 0.2729, 0, 0]], "relaxed_in": "r²SCAN", "starting_structure": "a calculated one from the Materials Project"}, "ground_state": {"method": "r²SCAN", "program": "dft", "energy_above_hull_meV_per_atom": 128, "magnetic_order": "antiferromagnetic"}, "notes_on_the_results": {"notes": ["With 2% less and more volume (steps of 0.02 in ln V), and the shape and atoms relaxed, in the same magnetic order, the pressure changes by +1.44 and −2.08 GPa, which is a bulk modulus of 88.1 GPa.", "The integral of the spin density's size, which is 1.36 μB per atom, changes by −18.63% when squeezed and by +11.74% when stretched, so d ln m/d ln V is 7.59.", "Its elastic constants didn't settle whether the structure is mechanically stable, and these results are for it with its symmetry kept.", "The remaining notes are on the crystal's structure and ground state.", "In its magnetic order, a distortion strains the crystal by up to 0.5% and shifts atoms by up to 0.04 Å, which is averaged out in the structure that is given."]}, "run_times": {"this_property": ["r²SCAN relaxation in a fixed cell, 11 runs (29 atoms, 7×7×7 k-mesh, spin-polarised): from 8.1 min (2 steps) to 25 min (6 steps) on 16 vCPUs (AMD EPYC), summing to 2.6 h."]}}